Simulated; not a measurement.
{"step": "Al(N(CH3)2)2* + NiCl2* → Al(N(CH3)2)2Cl* + NiCl*", "face": "NiAl(110)", "about": "Part of a network of reactions for the thermal atomic layer deposition of NiAl on itself. The slab was cut from the crystal at rev-vdW-DF2's lattice (a = 2.881 Å), and is 6.2 Å thick, with its lowest 50% of atoms held and Al and Ni outermost. In rev-vdW-DF2 it had the lowest surface energy of 8 endings of 5 low-index faces that aren't polar, each in its smallest cell, at chemical potentials midway between those of the film's equilibria with its two neighbouring solids. In rev-vdW-DF2's tests of this slab with Cl, CO and an adatom, a finer k-mesh than the energies' moved an energy of adsorption by up to 0.02 eV (1.2%), a wider cell (where the site was the same) by 0.01 eV (1.1%), and more held layers by 0.04 eV (2.9%), where the percentages are of those energies' mean size.", "method": "Plane-wave PAW DFT in our DFT code. rev-vdW-DF2 made the structures and vibrations, from starts that learned potentials proposed, and r²SCAN+rVV10, optB88-vdW and RPBE are single points on those structures. optB88-vdW is close kin to rev-vdW-DF2, so their agreement shows little, and RPBE has no dispersion, so it binds large fragments too weakly. A star marks what is adsorbed. Each fragment is alone in its cell on a clean face, where a film that grows is crowded and rough. Energies are electronic, with no zero-point energy unless they say so. The slab is Al56Ni56, with its lowest 56 atoms held, in a cell of 1.64 nm² by 25 Å, with a dipole correction. Its k-mesh is 2×2 shifted for structures and 3×3 for energies, which are extrapolated from a Gaussian smearing of 0.2 eV. Each energy had a search for lower electronic states. rev-vdW-DF2's also tested for a magnet, and the other methods have spin only where it found one. Wavenumbers are with the slab held still, so by the reduced mass the stretch of a bond to one of its atoms is too low, by up to about half where that atom is much the lighter. Reactants and products are each at their lowest found, and apart, from runs that aren't among those timed here. For a metal complex that any cycle doses, a whole silane, H2, O2, O3 and N2O, that is only among the forms in which it lands from the gas. Atoms count as bonded within 1.22 times the sum of their covalent radii plus 0.1 Å, and hollows of different stacking aren't told apart.", "search": "The learned potential PET-MAD began 18 scans and 40 guesses with the bonds half made, and refined the lowest, which it also tried at 24 other places. Another learned potential climbed from 32 copies of the lowest tops. DFT tried 4 of the lowest paths, and a lower one may exist. Moves between sites and conformers are taken to be faster than the step. One calculator jumped between all these structures, which is the likely cause of any warning on its trajectory's energy.", "known_errors": ["Against 15 barriers of small molecules on Ru, Rh, Ir and NiAl, derived from measurements (three are those of functionals that match molecular beams, one of them RPBE), the mean absolute error was 0.41 eV (46% of the mean size) in rev-vdW-DF2, 0.50 (55%) in r²SCAN+rVV10, 0.35 (39%) in optB88-vdW and 0.16 (18%) in RPBE. On average rev-vdW-DF2 put the 7 from the gas 0.56 eV (77%) too low, the 5 splittings on the surface 0.29 eV (31%) too low and the 3 recombinations 0.28 eV (22%) too high. In rev-vdW-DF2, 29 differences between them of over 0.2 eV (0.87 on average) were 58% off, and 86% had the right sign. So rev-vdW-DF2 missed our pass mark (0.2 eV and 25%, with differences under 50% off and 85% right in sign). RPBE met it. Trends between faces are barely tested. No measured case had a halogen, a precursor or a large ligand, or was on Mo or a silicide.", "In all 26 whole reactions that were checked against tabulated enthalpies (of metal halides, carbonyls and RuO₄), all four methods put the way from the gaseous precursor to the film too far uphill, by a mean 1.6 to 1.9 eV a molecule (47% to 57% of the mean size). Their spread doesn't show this error, and how it's shared among the steps is unknown.", "A random 162 steps were searched again on PET-MAD alone, about three times as hard and from another seed. In rev-vdW-DF2 its top was over 0.1 eV lower (about 14% of a typical barrier) in 24, and that much higher in 11. Only 10 of the lower ones were converged saddles that lead to the products, and those were at most 0.5 eV lower.", "As a test of the program alone, VASP made r²SCAN+rVV10 single points on the same structures for 1099 steps of smaller fragments without spin. Its barriers differed from our DFT code's by a mean 0.004 eV (0.6% of their mean size), and by at most 0.03."], "outcome": "The top is a saddle that was converged on DFT's forces, with a negative curvature along its mode. DFT relaxations from its two sides gave the structures before and after it. Those could stop at 0.05 eV/Å, so either may be a shelf and no true minimum.", "top_above_the_reactants_eV": {"rev-vdW-DF2": -0.31, "r²SCAN+rVV10": -0.31, "optB88-vdW": -0.35, "RPBE": -0.16, "range": "0.19 eV, 67% of their mean size (0.04 eV without RPBE)"}, "reaction_energy_eV": {"rev-vdW-DF2": -0.6, "r²SCAN+rVV10": -0.54, "optB88-vdW": -0.71, "RPBE": -0.52, "range": "0.19 eV, 32% of their mean size (0.17 eV without RPBE)", "signs": "agree"}, "rates": {"about": "By transition-state theory, at kT/h over the highest in free energy of the top and the two sides, with no tunnelling, diffusion or count of equivalent paths. Where two fragments meet, a constant is per site, and is to be multiplied by both coverages. The adsorbate's atoms vibrate harmonically on a rigid slab, with imaginary modes and those under 50 cm⁻¹ raised to that, which understates the entropy of what is loosely bound.", "°C": [200, 300, 400], "forward": {"rev-vdW-DF2_zero_point_change_to_the_top_eV": 0.02, "rev-vdW-DF2_prefactor_over_the_top_at_300_°C_per_s": "6.7e+11", "log10_rate_constant_per_s": {"rev-vdW-DF2": [13.0, 13.1, 13.1], "r²SCAN+rVV10": [13.0, 13.1, 13.1], "optB88-vdW": [13.0, 13.1, 13.1], "RPBE": [13.0, 13.1, 12.9], "range": [0.0, 0.0, 0.2], "range_without_RPBE": [0.0, 0.0, 0.0]}}, "backward": {"rev-vdW-DF2_zero_point_change_to_the_top_eV": -0.02, "rev-vdW-DF2_prefactor_over_the_top_at_300_°C_per_s": "4.6e+12", "log10_rate_constant_per_s": {"rev-vdW-DF2": [7.8, 9.0, 9.8], "r²SCAN+rVV10": [8.4, 9.5, 10.2], "optB88-vdW": [6.6, 8.0, 8.9], "RPBE": [8.7, 9.7, 10.2], "range": [2.1, 1.7, 1.3], "range_without_RPBE": [1.8, 1.5, 1.3]}}}, "in_rev-vdW-DF2": {"apart": {"Al(N(CH3)2)2*": "Al to 2 Al and 2 Ni; N to 1 Al (×2)", "NiCl2*": "Ni to 2 Al and 2 Ni; Cl to 1 Al (×2)", "Al(N(CH3)2)2Cl*": "Al to 2 Al and 1 Ni; N to 1 Al (×2)", "NiCl*": "Ni to 2 Al and 2 Ni; Cl to 1 Al"}, "along_the_path": {"before": {"eV_against_the_top_on_the_structures_mesh": -0.05, "parting_Ni20–Cl21_Å": 2.48, "forming_Al1–Cl21_Å": 3.6, "bonded": "Al to 2 Al and 2 Ni; N to 1 Al; Ni to 2 Al and 2 Ni; Cl to 1 Al (×2)"}, "top": {"eV_against_the_top_on_the_structures_mesh": 0.0, "parting_Ni20–Cl21_Å": 2.54, "forming_Al1–Cl21_Å": 2.92, "bonded": "Al to 1 Al and 1 Ni; N to 1 Al; Ni to 2 Al and 2 Ni; Cl to 1 Al (×2)"}, "after": {"eV_against_the_top_on_the_structures_mesh": -0.24, "parting_Ni20–Cl21_Å": 3.25, "forming_Al1–Cl21_Å": 2.25, "bonded": "Al to 2 Al and 1 Ni; N to 1 Al; Ni to 1 Al and 2 Ni; Cl to 1 Al (×2)"}}, "at_the_top": {"bonds_to_the_slab_Å": {"Al1–Ni(s)": [2.29], "Al1–Al(s)": [2.78], "N15–Al(s)": [2.12], "Ni20–Al(s)": [2.36, 2.91], "Ni20–Ni(s)": [2.38, 2.64], "Cl21–Al(s)": [2.36], "Cl22–Al(s)": [2.35]}, "own_bonds_Å": {"Al1–N6": 1.85, "C2–N6": 1.47, "N6–C7": 1.47, "Al1–N15": 1.92, "C11–N15": 1.48, "N15–C16": 1.49, "Al1–Ni20": 2.37, "N6–Ni20": 2.21, "Ni20–Cl21": 2.54, "Ni20–Cl22": 2.31}, "bader_charge_e": -1.09, "bader_charges_e": {"Al1": 2.11, "C2": 0.32, "N6": -1.33, "C7": 0.32, "C11": 0.3, "N15": -1.5, "C16": 0.27, "Ni20": -0.2, "Cl21": -0.76, "Cl22": -0.71}, "work_function_eV": {"clean": 4.87, "with_it": 4.3}, "d_band_centre_of_the_bonded_atoms_when_clean_eV": -1.54, "largest_move_of_a_slab_atom_Å": 0.3, "wavenumbers_cm-1": "65i 60 68 73 82 97 116 126 134 146 164 173 175 186 196 217 223 229 245 247 259 268 282 291 344 386 397 419 527 611 882 934 1015 1031 1073 1079 1087 1116 1128 1131 1207 1227 1383 1389 1410 1413 1415 1415 1432 1436 1438 1442 1452 1459 2878 2881 2892 2907 2936 2942 2945 2965 2967 2971 3030 3035", "structure_Å": "Al1 0.00 0.00 2.06; C2 -1.87 1.81 3.41; H3 -1.79 2.35 2.45; H4 -1.35 2.41 4.19; H5 -2.94 1.75 3.68; N6 -1.29 0.47 3.32; C7 -1.38 -0.19 4.63; H8 -0.86 0.41 5.40; H9 -2.43 -0.30 4.93; H10 -0.92 -1.19 4.60; C11 2.14 -1.87 3.10; H12 3.23 -2.02 3.06; H13 1.66 -2.75 2.63; H14 1.82 -1.82 4.15; N15 1.78 -0.63 2.37; C16 2.57 0.48 2.96; H17 2.38 0.55 4.05; H18 2.32 1.44 2.49; H19 3.66 0.30 2.82; Ni20 -2.25 -0.66 1.68; Cl21 -0.99 -2.72 2.48; Cl22 -4.41 -0.85 2.45; Al(s) 1.94 -0.87 0.27; Ni(s) -0.49 0.00 -0.18; Al(s) -0.58 -2.51 0.17; Al(s) -2.88 0.84 -0.02; Ni(s) -2.92 -1.78 -0.32; Al(s) -5.21 -0.88 0.24"}}, "notes": ["Whatever has over nine atoms other than H is in a wider cell than the rest. Each energy is taken against its own cell's clean slab.", "In rev-vdW-DF2, r²SCAN+rVV10, optB88-vdW, RPBE the top lies below the reactants or the products, so the barrier is only the rise to the higher of those."], "notes_on_the_results": {"doubts": ["The minimum just before the top, with the reactants side by side, lies 0.36 eV below them apart, so the barrier from there is that much higher."]}, "run_times": ["a search for a fragment's poses with the learned potential PET-MAD (131 atoms): 1,137 s on 16 vCPUs (AMD EPYC).", "a search for a step's saddles with the learned potential PET-MAD (134 atoms): 1,923 s on 16 vCPUs (AMD EPYC).", "rev-vdW-DF2 search for a saddle and its ends in our DFT code, with the learned potential PET-MAD choosing the steps, 2 runs (134 atoms): 567 to 1,697 s each on 16 vCPUs (AMD EPYC).", "rev-vdW-DF2 relaxation of a slab in our DFT code (112 atoms): 39 s on 16 vCPUs (AMD EPYC).", "rev-vdW-DF2 single point on a slab in our DFT code, with a search for lower electronic states, 3 runs (112 to 134 atoms): 30 to 409 s each on 16 vCPUs (AMD EPYC).", "r²SCAN+rVV10 single point on a slab in our DFT code, with a search for lower electronic states, 2 runs (112 to 134 atoms): 181 to 259 s each on 16 vCPUs (AMD EPYC).", "optB88-vdW single point on a slab in our DFT code, with a search for lower electronic states, 2 runs (112 to 134 atoms): 49 to 283 s each on 16 vCPUs (AMD EPYC, Intel Xeon).", "RPBE single point on a slab in our DFT code, with a search for lower electronic states, 2 runs (112 to 134 atoms): 39 to 88 s each on 16 vCPUs (AMD EPYC, Intel Xeon).", "searches for saddles and their ends with a learned potential, and not DFT (134 atoms): 17 s on one shared H100.", "rev-vdW-DF2 force constants of an adsorbate by finite differences in our DFT code, 4 runs (134 atoms): 969 to 2,721 s each on 16 vCPUs (AMD EPYC, Intel Xeon)."]}